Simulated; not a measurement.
{"formula": "KFe(SeO4)2", "space_group": "R-3", "property": "magnetic ground state among collinear orders", "method": {"name": "r²SCAN+U (U = 2.5 eV on Fe)", "program": "dft", "known_error": "On oxides and halides with a U in our tests, it told rightly whether a magnet has a net moment or is an antiferromagnet in 158 of 184, missed measured ordered moments by 0.3 μB on average, and gave an order to 10 of 11 that really have none. Its competing phases and elements may have used any of our builds. Put on one zero, their energies agreed within 0.13 meV per atom in nine of ten, but about one magnetic run in fifty ended in another state."}, "notes": ["The moments are spins alone, and a site's is that within a sphere whose radius is about 0.4 of its atom's shortest bond.", "A label such as O2 counts that element's sites, in the structure's order.", "In our tests on oxides, the gap in r²SCAN with a U missed measured ones by 0.5 eV on average, and was about as often too wide as too narrow.", "The nearest spins form triangles, whose three spins can't all be opposed. So a non-collinear order, which this search leaves out, may be lower."], "caution": "Some of these results are doubtful; see the notes after them.", "structure": {"cell": {"a": 4.967, "c": 24.587}, "sites": [["K", "3a", 0, 0, 0], ["Fe", "3b", 0, 0, 0.5], ["Se", "6c", 0, 0, 0.2372], ["O", "6c", 0, 0, 0.303], ["O", "18f", 0.0067, 0.3643, 0.8818]], "relaxed_in": "r²SCAN+U (U = 2.5 eV on Fe)", "starting_structure": "a calculated one from the Alexandria database"}, "values": {"magnetic_order": "antiferromagnetic", "kind_of_order_is_decided_in_this_method": false, "net_moment_μB_per_formula_unit": 0.0, "site_moments_μB": {"Fe": [4.06, -4.06], "O2": [0.07, -0.07]}, "list_of_orders": [{"order": "the ground state's order (spins opposed in 2/3 of the Fe–Fe pairs at 4.97 Å and 1/3 at 8.68 Å)", "energy_meV_per_magnetic_atom": -0.3}, {"order": "spins opposed in 2/3 of the Fe–Fe pairs at 4.97 Å and 2/3 at 8.68 Å", "energy_meV_per_magnetic_atom": -0.3}, {"order": "spins opposed in none of the Fe–Fe pairs at 4.97 Å and all at 8.68 Å", "energy_meV_per_magnetic_atom": 0.0}, {"order": "parallel spins", "energy_meV_per_magnetic_atom": 0}]}, "ground_state": {"method": "r²SCAN+U", "program": "dft", "energy_above_hull_meV_per_atom": 6}, "notes_on_the_results": {"notes": ["By their coarse meshes of k-points, the list's energies can be several meV off.", "The lowest orders that were compared lie within 1 meV per magnetic atom of each other, so in this method the crystal would order only below about 10 K, if at all, unless other pairs of spins couple more strongly.", "The crystal lies 6 meV per atom above another structure of this formula, one from Alexandria in space group C2/m.", "The magnetic order is undecided, since the lowest states are too close to rank with confidence. One of them has a net moment of 5.0 μB per formula unit, and the values are for another. Spins are opposed in 2/3 of the Fe–Fe pairs at 4.97 Å. The spins form alternating (101) layers, 4.2 Å apart.", "This is the lowest state found from five collinear starts. The list's distances and energies, per Fe, are from rougher runs with fewer k-points, on the structure relaxed from parallel spins. With the full k-points, and relaxed only where that promised a gain, this state lies 0.3 meV per Fe below parallel spins. Relaxing this order promised next to no gain, so its structure is the one to which the parallel start relaxed. The gap depends on the order: in r²SCAN+U and on the same k-points, another state, with a net moment of 5.0 μB per formula unit, has a gap that is 0.08 eV narrower. The list leaves out the state without moments, which lies at +2933."]}}